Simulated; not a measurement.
{"formula": "ZrIrSn", "space_group": "P-62c", "property": "relaxed structure and ground state", "method": {"name": "r²SCANh", "program": "dft", "in_general": "The crystal is relaxed with density functional theory in a plane-wave PAW code, using r²SCANh, a hybrid of r²SCAN with a tenth of exact exchange, with spin. DFT starts from a learned potential's guess (PET-MAD or PET-OMat) where that lies near the starting structure, and from the starting structure too where the guess goes far. A few collinear magnetic orders are tried wherever a moment survives, and the relaxation keeps the starting symmetry unless such an order lowers it. All this is at 0 K, for perfectly ordered crystals, without zero-point energy, spin–orbit coupling, a Hubbard U or long-range dispersion forces. Here r²SCAN relaxes each crystal first and searches its magnetic orders. r²SCANh then relaxes it again on a coarser k-mesh, and its energy is corrected to the usual mesh by the change that r²SCAN shows between the two. That leaves an error of about 2 meV per atom in an insulator, and up to 20 in a metal. Where both functionals give a crystal no moments and a gap of over 0.15 eV, and r²SCAN shows that the coarser mesh displaces its structure, that is corrected in the same way."}, "notes": ["r²SCANh began from r²SCAN's result, and ran on a coarser k-mesh. Its energy is corrected to the usual mesh by the change that r²SCAN shows between the two, which in a metal leaves it uncertain by 5 to 20 meV per atom."], "structure": {"cell": {"a": 7.326, "c": 7.386}, "sites": [["Zr", "6h", 0.0182, 0.4044, 0.25], ["Ir", "2b", 0, 0, 0.25], ["Ir", "4f", "1/3", "2/3", 0.5382], ["Sn", "6g", 0.73, 0, 0]], "relaxed_in": "r²SCANh", "starting_structure": "a calculated one from the Materials Project", "before_relaxation": {"space_group": "P-62c", "cell": {"a": 7.352, "c": 7.406}, "sites": [["Zr", "6h", 0.0189, 0.4045, 0.25], ["Ir", "2b", 0, 0, 0.25], ["Ir", "4f", "1/3", "2/3", 0.5385], ["Sn", "6g", 0.7296, 0, 0]]}}, "values": {"volume_Å3_per_atom": 19.07, "density_g_per_cm3": 11.67, "formation_energy_eV_per_atom": -0.911, "band_gap_eV": 0.0, "magnetic_order": "none"}, "notes_on_the_results": {"notes": ["Relaxed ZrIrSn: space group P-62c, 18 atoms in the primitive cell, 19.07 Å³ per atom, 11.67 g/cm³", "Neighbours: Zr has 5 Ir (2 at 2.83, 1 at 2.90 and 2 at 3.02 Å), 6 Sn (2 at 3.07, 2 at 3.10 and 2 at 3.22 Å) and 4 Zr (2 at 3.70 and 2 at 3.71 Å). Ir1 has 6 Sn at 2.71 Å and 3 Zr at 2.90 Å. Ir2 has 3 Sn at 2.72 Å, 6 Zr (3 at 2.83 and 3 at 3.02 Å) and 1 Ir at 3.13 Å. Sn has 4 Ir (2 at 2.71 and 2 at 2.72 Å) and 6 Zr (2 at 3.07, 2 at 3.10 and 2 at 3.22 Å). The shortest Sn–Sn distance is 3.43 Å.", "Formation energy: −0.911 eV per atom, from ω-Zr (space group P6/mmm; r²SCANh puts this form 13 meV per atom lower than hcp Zr), fcc Ir (space group Fm-3m) and grey Sn (space group Fd-3m).", "Magnetism: no moments. No lower state with moments came from a search in r²SCAN, or from a start with high spins in r²SCANh.", "r²SCAN had relaxed the crystal to 19.21 Å³ per atom.", "Band gap (r²SCANh): none, so it is a metal."]}, "run_times": {"this_calculation": ["The learned potential PET-MAD, first guess at the structure, which DFT may not use (18 atoms): 11 s on 4 vCPUs (AMD EPYC).", "r²SCAN single point, 5 runs (18 atoms): from 11 s (4×4×4 k-mesh) to 39 s (5×5×5 k-mesh, spin-polarised, light settings) on 4 vCPUs (AMD EPYC), summing to 2.3 min.", "r²SCAN single point, 2 runs (18 atoms, 7×7×7 k-mesh): 17 to 23 s each on 16 vCPUs.", "r²SCAN relaxation (18 atoms, 5×5×5 k-mesh, 6 steps): 18 s on 16 vCPUs (AMD EPYC).", "r²SCANh single point, 3 runs (18 atoms, 4×4×4 k-mesh): from 2.1 min to 3.1 min (spin-polarised) on 32 vCPUs (AMD EPYC), summing to 7.7 min.", "r²SCANh relaxation (18 atoms, 4×4×4 k-mesh, 4 steps): 3.2 min on 32 vCPUs (AMD EPYC).", "Together these used 6.2 vCPU-hours."]}}